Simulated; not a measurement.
{"material": "amorphous SiO₂/largely crystalline HfO₂ with an oxide layer of 50% Na and 50% Nb", "family": "dipole layers between amorphous silica and largely crystalline hafnia", "design": {"dopant": "Na", "codopant": "Nb", "share": 50}, "added_cations_1e14_per_cm2": {"Na": 3.63, "Nb": 3.63}, "method": "Learned potentials made this structure. NEP89 quenched the two films, and PET-MAD relaxed them, and then, with every mass set to 25 u, melted the middle of the stack at 5000 K, held it at 3200 K for 4.5 ps, cooled it to 1400 K in 9 ps and then to 100 K, and relaxed it. r²SCAN at 500 eV (PAW, Γ point, dipole correction) then relaxed it for up to 12 steps, towards 0.12 eV/Å. Atoms tagged 0 stayed where the potentials put them, and those tagged 2 moved as one body. The undoped stacks' and crystalline oxides' values were calculated beforehand in the DFT code, with the same PAW files. A threshold shift is the vacuum step of a blank, which is the same stack with a layer of HfO₂, less this stack's.", "check_against_measurements": "This method missed its check: for six elements, differences between mean shifts were 0.32 V off, where 0.25 was allowed and predicting no change gives 0.44. That supports a large change's direction, and not its size. The other quantities are unchecked. No measured shift was compared for Na. No measured shift was compared for Nb.", "limits": "There is no silicon channel, gate metal or fixed charge, and the layer was put at the interface by hand. The potentials have no explicit long-range electrostatics. PET-MAD's energies favour large dipoles more than r²SCAN's do, so it probably exaggerates differences between layers. The slab's free faces can set its gap. The melt's height is fixed by an assumed volume for each oxide, which the added thickness mostly repeats.", "note": "This is one small glass. Its step scatters from glass to glass by 0.6 to 1.2 V, depending on the layer, so only the mean of many is a prediction. A state's shares are as the DFT code divides it among the atoms, and another division would give other shares.", "zero_of_the_shifts": "The blank only adds HfO₂ to HfO₂, which should shift nothing, yet its vacuum step lies 0.26 ± 0.05 V from that of the stack with no layer, for an unknown cause. So the zero of these shifts is unsure by about that much, and those from the blank were mostly more negative than the measured ones.", "threshold_shift_of_all_cells_V": {"mean": -1.181, "standard_error": 0.086, "cells": 126, "mean_from_the_stack_with_no_layer": -0.92}, "r2SCAN": {"vacuum_step_hafnia_less_silica_eV": -0.703, "slab_gap_eV": 4.078, "highest_filled_state_shares": {"Si": 0.0, "O": 0.94, "Hf": 0.03, "Na": 0.01, "Nb": 0.01}, "lowest_empty_state_shares": {"Si": 0.01, "O": 0.36, "Hf": 0.11, "Na": 0.01, "Nb": 0.52}, "threshold_shift_V": -0.148, "largest_force_left_eV_per_angstrom": 0.112, "dopants": {"Na": {"effective_coordination_number": 4.5, "oxygen_bond_angstrom": 2.378, "share_of_its_oxygens_on_Si": 0.24, "share_of_its_oxygens_on_Hf": 0.47}, "Nb": {"effective_coordination_number": 4.01, "oxygen_bond_angstrom": 1.877, "share_of_its_oxygens_on_Si": 0.24, "share_of_its_oxygens_on_Hf": 0.47}}, "Si_O_Si_bridges": 46, "oxygens_on_one_Si": 4, "O_O_bonds": 0}, "structure_from_the_learned_potentials": {"cell_angstrom": [10.5, 10.5, 29.0], "elements": "Si O Si O O O O O O Si O O O O Si Si O Si O Si O O O O Si O Si Si O O Si O O Si Si Si O O O Si O Si O O O Si Si Si Si O O O O O O O O O O O Si Si O O Si O O Si O O O O O O O Hf Hf O O Hf O O O Hf O O Hf O Hf O O Hf O Hf O O Hf Hf O O Hf O O Hf O O O O Hf Hf Hf O O O O O Hf O Hf O O O O O O O O Hf Hf O O O Hf Hf Hf O O O O O O Hf Hf O Na O Nb O O Na O Nb O O O O Nb O O Na Na O O Nb", "tags": "00010100001101010001111001111001111101100101001000011001000111011110001111212111112121212121211111221211212122221112212222211211122122121222122211111111111111111111", "positions_angstrom": [[9.522, 5.212, 6.43], [1.116, 10.161, 7.64], [8.882, 2.516, 6.423], [1.994, 9.709, 11.74], [2.77, 6.05, 5.597], [8.248, 3.08, 12.462], [8.828, 3.955, 5.646], [6.67, 3.954, 8.996], [2.35, 8.626, 5.715], [1.227, 9.735, 6.05], [0.23, 7.779, 12.362], [9.557, 5.363, 12.49], [7.623, 1.512, 6.156], [4.531, 8.304, 10.074], [9.323, 7.994, 6.369], [3.362, 4.42, 9.174], [2.025, 3.406, 5.335], [4.542, 7.228, 8.88], [2.175, 1.933, 7.386], [2.946, 0.294, 11.021], [8.342, 0.985, 10.868], [0.772, 1.752, 9.6], [2.532, 1.797, 11.514], [5.944, 7.46, 8.062], [6.15, 8.318, 6.682], [4.506, 0.056, 11.401], [9.441, 6.882, 11.938], [10.148, 7.998, 9.441], [2.869, 0.269, 9.41], [8.635, 5.38, 7.797], [1.447, 2.0, 5.928], [6.786, 9.565, 10.278], [6.146, 2.287, 10.997], [6.64, 7.492, 13.228], [9.396, 3.956, 11.728], [1.427, 2.749, 10.746], [1.71, 0.561, 5.207], [4.262, 3.11, 9.462], [5.675, 8.551, 12.464], [3.375, 7.465, 6.166], [9.518, 6.581, 5.587], [7.408, 1.797, 11.934], [7.717, 8.217, 6.262], [4.224, 5.762, 9.538], [3.365, 7.484, 7.791], [2.111, 4.739, 6.311], [1.579, 8.148, 11.506], [8.258, 4.146, 8.772], [6.875, 0.624, 7.322], [3.033, 4.495, 7.606], [9.944, 7.774, 7.876], [6.921, 8.003, 14.717], [0.288, 3.151, 11.795], [5.924, 9.937, 6.774], [8.842, 2.826, 8.021], [9.516, 9.398, 9.966], [4.935, 7.755, 5.71], [0.576, 4.932, 6.809], [10.242, 9.147, 5.681], [1.197, 7.982, 9.919], [8.176, 10.253, 9.807], [5.793, 2.676, 9.442], [5.98, 1.523, 8.314], [9.384, 6.858, 10.309], [5.409, 9.243, 11.046], [8.968, 4.2, 10.201], [8.056, 7.488, 12.461], [1.67, 0.915, 8.538], [10.326, 1.927, 6.051], [8.086, 10.448, 8.167], [2.013, 4.086, 10.021], [2.797, 7.205, 11.902], [5.336, 8.923, 16.753], [10.353, 9.242, 18.094], [1.473, 4.738, 23.788], [1.452, 10.393, 18.57], [8.478, 6.183, 22.258], [1.499, 1.204, 20.111], [8.578, 9.122, 20.014], [10.247, 7.859, 19.666], [6.724, 0.928, 18.249], [1.501, 8.98, 20.026], [6.721, 2.347, 21.782], [10.186, 2.623, 19.598], [1.466, 2.294, 23.725], [3.198, 1.252, 18.021], [3.222, 3.59, 23.364], [4.89, 1.185, 20.063], [6.723, 3.597, 23.368], [1.533, 3.72, 19.813], [4.976, 9.988, 23.785], [3.29, 2.535, 19.676], [10.22, 7.59, 21.767], [3.266, 7.842, 19.658], [8.538, 1.235, 20.027], [1.475, 6.441, 20.134], [8.609, 10.419, 18.311], [4.874, 10.369, 18.041], [6.726, 10.317, 21.971], [8.479, 9.995, 23.782], [6.715, 2.541, 19.573], [3.226, 5.061, 21.973], [2.042, 2.193, 15.536], [6.903, 7.98, 19.758], [10.222, 10.316, 21.961], [4.924, 3.717, 19.83], [3.221, 2.34, 21.777], [8.571, 6.488, 20.075], [4.976, 0.932, 22.262], [10.226, 8.844, 23.351], [1.474, 0.928, 22.25], [10.215, 2.344, 21.771], [3.29, 3.879, 17.758], [6.846, 1.083, 13.294], [8.464, 3.724, 19.773], [8.474, 2.302, 23.734], [4.976, 6.179, 22.261], [4.572, 3.417, 14.972], [3.227, 8.842, 23.355], [6.736, 7.595, 21.776], [3.229, 7.588, 21.772], [3.228, 10.313, 21.964], [4.97, 4.74, 23.793], [3.034, 9.226, 18.046], [7.582, 8.648, 17.854], [1.475, 7.547, 23.72], [5.117, 8.966, 19.574], [1.433, 5.223, 18.495], [8.509, 5.255, 18.299], [8.486, 7.551, 23.733], [6.725, 5.068, 21.979], [8.071, 6.067, 16.459], [8.474, 0.936, 22.256], [1.475, 6.174, 22.254], [4.998, 5.255, 18.418], [4.969, 2.297, 23.738], [10.254, 3.99, 17.947], [4.981, 7.548, 23.731], [8.475, 4.745, 23.789], [10.225, 5.062, 21.968], [3.119, 6.415, 18.182], [6.731, 8.845, 23.361], [10.221, 3.591, 23.36], [1.477, 9.988, 23.775], [6.518, 4.647, 15.146], [10.291, 1.25, 18.073], [6.918, 1.18, 15.321], [3.386, 4.392, 12.468], [2.991, 6.274, 14.615], [10.196, 2.51, 16.049], [5.291, 6.158, 16.489], [3.611, 2.584, 16.237], [10.333, 6.461, 18.184], [5.8, 6.104, 13.244], [6.658, 3.959, 18.034], [4.82, 6.431, 20.143], [6.679, 7.437, 16.534], [7.667, 2.749, 15.502], [6.674, 6.457, 18.499], [4.384, 2.494, 12.807], [3.446, 7.665, 16.256], [8.203, 0.182, 16.128], [5.091, 1.096, 16.145], [3.775, 5.999, 13.06]]}, "structure_after_r2SCAN": {"cell_angstrom": [10.5, 10.5, 29.0], "elements": "Si O Si O O O O O O Si O O O O Si Si O Si O Si O O O O Si O Si Si O O Si O O Si Si Si O O O Si O Si O O O Si Si Si Si O O O O O O O O O O O Si Si O O Si O O Si O O O O O O O Hf Hf O O Hf O O O Hf O O Hf O Hf O O Hf O Hf O O Hf Hf O O Hf O O Hf O O O O Hf Hf Hf O O O O O Hf O Hf O O O O O O O O Hf Hf O O O Hf Hf Hf O O O O O O Hf Hf O Na O Nb O O Na O Nb O O O O Nb O O Na Na O O Nb", "tags": "00010100001101010001111001111001111101100101001000011001000111011110001111212111112121212121211111221211212122221112212222211211122122121222122211111111111111111111", "positions_angstrom": [[9.522, 5.212, 6.43], [1.116, 10.161, 7.64], [8.882, 2.516, 6.423], [1.978, 9.718, 11.791], [2.77, 6.05, 5.597], [8.246, 3.094, 12.415], [8.828, 3.955, 5.646], [6.67, 3.954, 8.996], [2.35, 8.626, 5.715], [1.227, 9.735, 6.05], [0.164, 7.794, 12.333], [9.576, 5.355, 12.49], [7.623, 1.512, 6.156], [4.514, 8.299, 10.078], [9.323, 7.994, 6.369], [3.37, 4.415, 9.173], [2.025, 3.406, 5.335], [4.542, 7.228, 8.88], [2.175, 1.933, 7.386], [2.917, 0.287, 11.035], [8.392, 0.981, 10.819], [0.77, 1.76, 9.589], [2.519, 1.796, 11.506], [5.944, 7.46, 8.062], [6.15, 8.318, 6.682], [4.477, 0.065, 11.4], [9.451, 6.829, 11.827], [10.218, 7.974, 9.43], [2.846, 0.249, 9.421], [8.635, 5.38, 7.797], [1.447, 2.0, 5.928], [6.741, 9.62, 10.236], [6.177, 2.24, 10.992], [6.678, 7.455, 13.019], [9.408, 3.954, 11.712], [1.431, 2.756, 10.737], [1.71, 0.561, 5.207], [4.275, 3.112, 9.477], [5.694, 8.604, 12.445], [3.375, 7.465, 6.166], [9.518, 6.581, 5.587], [7.465, 1.763, 11.916], [7.717, 8.217, 6.262], [4.228, 5.762, 9.532], [3.365, 7.484, 7.791], [2.111, 4.739, 6.311], [1.57, 8.153, 11.556], [8.258, 4.146, 8.772], [6.875, 0.624, 7.322], [3.033, 4.495, 7.606], [9.944, 7.774, 7.876], [7.301, 7.938, 14.407], [0.298, 3.148, 11.797], [5.924, 9.937, 6.774], [8.842, 2.826, 8.021], [9.461, 9.298, 9.987], [4.935, 7.755, 5.71], [0.576, 4.932, 6.809], [10.242, 9.147, 5.681], [1.26, 8.042, 9.94], [8.176, 10.229, 9.798], [5.806, 2.667, 9.452], [5.98, 1.523, 8.314], [9.595, 6.709, 10.215], [5.388, 9.269, 11.028], [8.996, 4.184, 10.183], [7.947, 7.35, 12.026], [1.67, 0.915, 8.538], [10.326, 1.927, 6.051], [8.086, 10.448, 8.167], [2.011, 4.086, 10.001], [2.761, 7.216, 12.057], [5.899, 9.12, 16.439], [10.845, 9.356, 17.8], [1.957, 4.876, 23.481], [1.927, 10.524, 18.287], [8.962, 6.322, 21.951], [1.968, 1.343, 19.823], [9.06, 9.257, 19.724], [10.726, 7.986, 19.363], [7.221, 1.093, 17.749], [1.989, 9.115, 19.73], [7.206, 2.486, 21.475], [10.648, 2.755, 19.296], [1.951, 2.433, 23.418], [3.599, 1.393, 17.754], [3.706, 3.729, 23.057], [5.405, 1.31, 19.693], [7.207, 3.736, 23.061], [1.992, 3.862, 19.507], [5.46, 10.127, 23.477], [3.739, 2.684, 19.381], [10.704, 7.728, 21.46], [3.748, 7.971, 19.359], [8.963, 1.368, 19.69], [1.952, 6.572, 19.82], [9.111, 10.516, 17.993], [5.3, 10.512, 17.75], [7.21, 10.456, 21.664], [8.963, 10.134, 23.475], [7.182, 2.663, 19.229], [3.71, 5.2, 21.665], [2.444, 2.268, 15.23], [7.392, 8.102, 19.462], [10.707, 10.455, 21.654], [5.388, 3.844, 19.536], [3.705, 2.479, 21.47], [9.051, 6.622, 19.775], [5.46, 1.07, 21.955], [10.71, 8.982, 23.043], [1.958, 1.067, 21.943], [10.699, 2.482, 21.464], [3.725, 4.009, 17.489], [7.034, 1.014, 13.282], [8.918, 3.857, 19.469], [8.958, 2.44, 23.427], [5.46, 6.318, 21.954], [4.903, 3.616, 14.709], [3.712, 8.981, 23.048], [7.22, 7.734, 21.469], [3.714, 7.727, 21.465], [3.712, 10.452, 21.657], [5.454, 4.879, 23.485], [3.518, 9.352, 17.734], [8.114, 8.708, 17.571], [1.96, 7.686, 23.413], [5.605, 9.085, 19.249], [1.905, 5.357, 18.172], [8.991, 5.38, 18.008], [8.97, 7.69, 23.426], [7.209, 5.206, 21.672], [8.54, 6.153, 16.161], [8.958, 1.074, 21.949], [1.959, 6.313, 21.947], [5.459, 5.38, 18.135], [5.453, 2.436, 23.431], [10.713, 4.104, 17.654], [5.465, 7.686, 23.424], [8.96, 4.884, 23.482], [10.709, 5.2, 21.661], [3.601, 6.553, 17.898], [7.215, 8.984, 23.053], [10.706, 3.73, 23.053], [1.961, 10.127, 23.468], [6.936, 4.677, 14.92], [10.774, 1.369, 17.793], [7.338, 1.175, 15.3], [3.283, 4.361, 12.445], [3.042, 6.102, 14.74], [10.646, 2.57, 15.753], [5.739, 6.299, 16.22], [3.985, 2.713, 15.961], [10.797, 6.583, 17.883], [5.767, 6.125, 13.12], [7.106, 4.074, 17.718], [5.302, 6.566, 19.844], [7.173, 7.527, 16.264], [8.07, 2.753, 15.313], [7.144, 6.563, 18.212], [4.397, 2.489, 12.734], [3.924, 7.8, 15.981], [8.788, 0.202, 15.859], [5.399, 1.246, 15.909], [3.744, 5.906, 13.132]]}, "run_times": ["melt and quench of 2 cells with the learned potential PET-MAD, 64 runs (164 atoms): 2,143 to 8,063 s each on 4 vCPUs (AMD EPYC, Intel Xeon).", "r²SCAN relaxation, 127 runs (164 atoms): 98 to 1,112 s each on 16 vCPUs (AMD EPYC, Intel Xeon).", "HSE06 single point, 3 runs (164 atoms): 463 to 929 s each on 16 vCPUs (AMD EPYC, Intel Xeon)."]}